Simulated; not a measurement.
{"formula": "CaY4Rh5", "space_group": "P4/mmm", "property": "plasma frequency and Fermi velocity", "method": {"name": "r²SCAN", "program": "The DFT code and BoltzTraP2 26.3.1", "known_error": "In our tests on 28 metals, its plasma frequencies missed the measured ones by 13% in the median and were mostly too high, most of all in the magnets Fe and FeSn, at 1.7 and 2.6 times the measured."}, "notes": ["BoltzTraP2 interpolated the bands from 1740 irreducible k-points. The sums over the Fermi surface are at 300 K, without spin–orbit coupling. The plasma frequency is Drude's, unscreened. All electrons are taken to have one mean free path λ, which isn't calculated. Correlations that make electrons heavier are left out."], "values": {"plasma_frequency_eV": 4.62, "rms_fermi_velocity_1e5_m_per_s": 6.68, "resistivity_times_mean_free_path_1e-16_ohm_m2": 16.8, "lowest_plasma_frequency_eV": 4.31, "highest_plasma_frequency_eV": 5.19, "resistivity_times_mean_free_path_along_best_axis_1e-16_ohm_m2": 15.2, "resistivity_times_mean_free_path_along_worst_axis_1e-16_ohm_m2": 17.8}, "structure": {"cell": {"a": 3.415, "c": 17.083}, "sites": [["Ca", "1a", 0, 0, 0], ["Y", "2g", 0, 0, 0.199], ["Y", "2g", 0, 0, 0.3997], ["Rh", "1d", 0.5, 0.5, 0.5], ["Rh", "2h", 0.5, 0.5, 0.108], ["Rh", "2h", 0.5, 0.5, 0.3017]], "relaxed_in": "r²SCAN", "starting_structure": "a calculated one from the Alexandria database"}, "ground_state": {"method": "r²SCAN", "program": "dft", "energy_above_hull_meV_per_atom": 3, "magnetic_order": "none"}, "notes_on_the_results": {"notes": ["The plasma frequency is 4.31 eV in the ab plane and 5.19 along c, with a root mean square of 4.62. On their own k-mesh, these sums have 0.36 states per eV and atom at the Fermi level.", "The resistivity times λ is 17.8 × 10⁻¹⁶ Ω m² in the ab plane and 15.2 along c, with a harmonic mean of 16.8."]}, "run_times": {"this_property": ["r²SCAN single point with band energies (10 atoms, 256 k-points, bands at 56 k-points): 24 s on 4 vCPUs (AMD EPYC).", "r²SCAN single point with band energies, 9 runs (10 atoms, 256 k-points): from 12 s (bands at 126 k-points) to 28 s (bands at 870 k-points) on 16 vCPUs (AMD EPYC), summing to 2.6 min.", "BoltzTraP2, band interpolation and Boltzmann transport, 5 runs (10 atoms, 11 bands): from 12 s (56 irreducible k-points) to 33 s (1,740 irreducible k-points) on 4 vCPUs (AMD EPYC), summing to 81 s.", "Together these used 49 vCPU-minutes."]}}